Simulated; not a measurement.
{"formula": "VF5", "space_group": "Pnma", "property": "refractive index and optical absorption", "method": {"name": "r²SCAN+rVV10 by independent particles, moved to HSE06's gap, without excitons, local fields, phonons or spin–orbit coupling", "program": "dft", "known_error": "In our tests on 54 crystals with direct gaps over 1.2 eV, it missed the refractive index measured below the gap by 3% on average, while Abbe numbers were about a quarter too high, and absorption near the edge was often only half the measured."}, "notes": ["Local fields would lower the index and the absorption most for light polarised perpendicular to its chains.", "The onsets share the error of HSE06's gap. We have no test on such crystals, and in our tests on other compounds of early transition metals HSE06 was usually wider than the measured gap, mostly an edge of absorption, by 0.4 to 1.0 eV.", "The remaining notes are on the crystal's structure and ground state.", "The gap of a halide in r²SCAN+rVV10 is typically 25 to 35% too narrow, by our tests."], "values": {"refractive_index_at_long_wavelengths": 1.74, "electronic_permittivity": 3.04, "refractive_index_at_589_nm": 1.79, "refractive_index_at_589_nm_by_polarisation": {"along a": 1.75, "along b": 1.77, "along c": 1.84}, "birefringence_at_long_wavelengths": 0.081, "birefringence_at_589_nm": 0.089, "abbe_number": 25, "onset_of_direct_absorption_at_1_per_μm_eV": 4.88, "onset_above_band_gap_eV": 0.1, "onset_of_direct_absorption_at_10_per_μm_eV": 5.39, "direct_absorption_at_589_nm_per_μm": 0, "efficiency_of_an_ideal_solar_cell_0.5_μm_thick_by_direct_absorption_percent": 0.0}, "structure": {"cell": {"a": 7.327, "b": 5.378, "c": 15.786}, "sites": [["V", "4c", 0.045, 0.25, 0.1419], ["V", "4c", 0.1016, 0.25, 0.6206], ["F", "4c", 0.0152, 0.25, 0.7223], ["F", "4c", 0.0244, 0.25, 0.2509], ["F", "4c", 0.1507, 0.25, 0.0439], ["F", "4c", 0.2578, 0.25, 0.538], ["F", "8d", 0.0307, 0.5141, 0.4167], ["F", "8d", 0.1035, 0.5144, 0.8777], ["F", "8d", 0.233, 0.5007, 0.1686]], "relaxed_in": "r²SCAN+rVV10", "starting_structure": "a measured one from the Crystallography Open Database"}, "ground_state": {"method": "r²SCAN+rVV10", "program": "dft", "energy_above_hull_meV_per_atom": 0, "magnetic_order": "none"}, "notes_on_the_results": {"notes": ["Every transition is moved up by 1.52 eV, which makes the least direct gap 4.82 eV, as in HSE06. The band gap in HSE06 is 4.78 eV, and without phonons nothing is absorbed between the two.", "The transition across r²SCAN+rVV10's least direct gap, at Γ, is weak: its Kane energy 2|p|²/m is 0.05 eV, as a mean over polarisations (0.00 along a, 0.15 along b and 0.00 along c). Several states lie at each end, and the Kane energy is summed over those at one end. The first transition at that point whose mean Kane energy is 1 eV or more lies 0.94 eV higher.", "Some polarisation reaches 1 per μm at 4.86 eV, and at 5.09 eV all of them do, a spread of 0.24 eV. By axis, it is first reached at 5.04 eV along a, 4.86 eV along b and 5.09 eV along c.", "Up to 12 eV, the mean ε₂, smoothed, has peaks of 6.7 at 6.2 eV, 2.4 at 8.3 eV, 5.3 at 9.6 eV and 2.9 at 10.3 eV.", "The remaining notes are on the crystal's structure and ground state.", "Its volume ends 9% smaller than in the measured structure from which it began. The calculation leaves out thermal and zero-point expansion."]}, "run_times": {"this_property": ["HSE06 single point with band energies (48 atoms, 8 k-points, bands at 5 k-points): 44 s on 16 vCPUs (AMD EPYC).", "r²SCAN+rVV10 single point with independent-particle optics, 2 runs (48 atoms, 30 k-points): 39 s (1 k-point for the optics, 113 empty bands) and 8.3 min (176 empty bands) on 16 vCPUs (AMD EPYC).", "Together these used 2.6 vCPU-hours."]}}